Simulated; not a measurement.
{"formula": "Rb3TlO3", "space_group": "C2/m", "property": "Bader charges", "method": {"name": "r²SCAN, with Bader's analysis of the density", "program": "our DFT code", "known_error": "In our tests on over 100 crystals, our DFT code's and VASP's mean charges of an element differed by 0.01 e in the median, and by about 0.3 e at most, in perchlorates, where our DFT code's match a calculation with all the electrons."}, "notes": ["A Bader charge is not an oxidation state: in a salt it's usually smaller, and in an alloy it also counts how the atoms share the space.", "Our own script averages the atoms' charges, and gives any maximum of the density on a bond between two like atoms of a non-metal or metalloid to those atoms.", "The values leave out spin–orbit coupling.", "The remaining notes are on the crystal's structure and ground state.", "The gap in r²SCAN is typically 20 to 30% too narrow, by our tests."], "caution": "The crystal's structure or ground state is in some doubt; see the notes after the results.", "values": {"mean_charges_e": {"Rb": 0.82, "Tl": 1.25, "O": -1.24}, "mean_basin_volumes_Å3": {"Rb": 26.7, "Tl": 21.2, "O": 19.3}}, "structure": {"cell": {"a": 7.773, "b": 11.944, "c": 6.968, "beta": 100.19}, "sites": [["Rb", "4g", 0, 0.1891, 0], ["Rb", "4h", 0, 0.2524, 0.5], ["Rb", "4i", 0.3668, 0, 0.1458], ["Tl", "4i", 0.1903, 0, 0.6437], ["O", "4i", 0.0919, 0, 0.3245], ["O", "8j", 0.1886, 0.3527, 0.2261]], "relaxed_in": "r²SCAN", "starting_structure": "a guess, made by putting other elements into another crystal's structure, and relaxing or resizing it with learned potentials"}, "ground_state": {"method": "r²SCAN", "program": "our DFT code", "energy_above_hull_meV_per_atom": 9, "magnetic_order": "none"}, "notes_on_the_results": {"notes": ["The remaining notes are on the crystal's structure and ground state.", "The crystal lies 9 meV per atom above another structure of this formula, one from the Materials Project in space group P2_1/c."]}, "run_times": {"this_property": ["Our DFT code, r²SCAN single point with Bader charges (14 atoms, 128 k-points): 13 s on 16 vCPUs (Intel Xeon)."]}}